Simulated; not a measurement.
{"formula": "VIr5", "space_group": "Cmmm", "property": "Bader charges", "method": {"name": "r²SCAN, with Bader's analysis of the density", "program": "our DFT code", "known_error": "In our tests on over 100 crystals, our DFT code's and VASP's mean charges of an element differed by 0.01 e in the median, and by about 0.3 e at most, in perchlorates, where our DFT code's match a calculation with all the electrons."}, "notes": ["Sites are numbered by element in the order of the structure's list, and are given only where an element's atoms differ by 0.05 e or more.", "A Bader charge is not an oxidation state: in a salt it's usually smaller, and in an alloy it also counts how the atoms share the space.", "Our own script averages the atoms' charges, and gives any maximum of the density on a bond between two like atoms of a non-metal or metalloid to those atoms.", "Electrons between the atoms, as in an electride, count as an atom's unless the density has a maximum there.", "The values leave out spin–orbit coupling."], "structure": {"cell": {"a": 3.823, "b": 11.431, "c": 3.832}, "sites": [["V", "2a", 0, 0, 0], ["Ir", "2c", 0.5, 0, 0.5], ["Ir", "4i", 0, 0.3389, 0], ["Ir", "4j", 0, 0.1646, 0.5]], "relaxed_in": "r²SCAN", "starting_structure": "a calculated one from the Alexandria database"}, "values": {"mean_charges_e": {"V": 1.41, "Ir": -0.28}, "charges_of_unlike_sites_e": {"Ir1": -0.35, "Ir2": -0.25, "Ir3": -0.28}, "mean_basin_volumes_Å3": {"V": 8.3, "Ir": 15.1}}, "ground_state": {"method": "r²SCAN", "program": "our DFT code", "energy_above_hull_meV_per_atom": 15, "magnetic_order": "none"}, "run_times": {"this_property": ["Our DFT code, r²SCAN single point with Bader charges (6 atoms, 972 k-points): 20 s on 4 vCPUs (AMD EPYC)."]}}